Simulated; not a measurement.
{"formula": "Sc4SiTe", "space_group": "C2/c", "property": "relaxed structure and formation energy", "method": {"name": "r²SCAN", "program": "dft", "known_error": "On alloys and other crystals with few anions or none in our tests, it missed measured formation enthalpies by 0.05 eV per atom and volumes by 1.5% on average. Its competing phases and elements may have used any of our builds. Put on one zero, their energies agreed within 0.13 meV per atom in nine of ten, but about one magnetic run in fifty ended in another state."}, "notes": ["A learned potential took the relaxation's first steps, and DFT finished it. No distortion of lower symmetry was looked for, except any that an order of spins or orbitals brings, so the crystal may be unstable against one.", "The values with spin–orbit coupling rest on a further run, with no atom moved and the spins started along c. All the others leave it out.", "The hull is built from a list of measured and predicted phases of these elements, in the same method. Most of those were relaxed by a learned potential and then loosely by DFT, which in a few left the potential's cell as it was.", "In our tests the cohesive energies of 22 transition metals missed by 0.4 eV per atom on average, and a compound carries its elements' errors in proportion.", "The states at the Fermi level are averaged over about 0.1 eV.", "A label such as Sc1 counts that element's sites, in the structure's order.", "The formation energy is relative to hcp Sc (ferromagnetic in r²SCAN, unlike the real metal; the moments lower that metal by about 40 meV per Sc atom), diamond Si and trigonal Te.", "Our list of phases has no other structure of this formula, so none was compared."], "caution": "Some of these results are doubtful; see the notes after them.", "structure": {"cell": {"a": 7.956, "b": 12.421, "c": 5.651, "beta": 111.47}, "sites": [["Sc", "8f", 0.0972, 0.1851, 0.0568], ["Sc", "8f", 0.2122, 0.4095, 0.3585], ["Si", "4e", 0, 0.9989, 0.25], ["Te", "4e", 0, 0.6136, 0.25]], "relaxed_in": "r²SCAN", "before_relaxation": {"source": "a calculated one from the Alexandria database", "space_group": "C2/c", "cell": {"a": 8.008, "b": 12.507, "c": 5.629, "beta": 113.13}, "sites": [["Sc", "8f", 0.1008, 0.1841, 0.0622], ["Sc", "8f", 0.2114, 0.4125, 0.3433], ["Si", "4e", 0, 0.9993, 0.25], ["Te", "4e", 0, 0.6153, 0.25]]}}, "values": {"formation_energy_eV_per_atom": -0.714, "energy_above_hull_meV_per_atom": 120, "cohesive_energy_eV_per_atom": 4.56, "band_gap_eV": 0.0, "states_at_fermi_level_per_eV_per_atom": 0.54, "unenhanced_sommerfeld_coefficient_mJ_per_K2_per_mol_of_atoms": 1.26, "density_g_per_cm3": 4.29, "volume_Å3_per_atom": 21.65, "magnetic_order": "antiferromagnetic", "kind_of_order_is_decided_in_this_method": true, "net_moment_μB_per_formula_unit": 0.0, "formation_energy_with_spin_orbit_eV_per_atom": -0.711, "band_gap_with_spin_orbit_eV": 0.0, "states_at_fermi_level_with_spin_orbit_per_eV_per_atom": 0.54, "dimensions_of_bonding": 3, "is_polar": false, "nearest_neighbours_Å": {"Sc–Si": 2.78, "Sc–Te": 2.98}, "neighbours": {"Sc1": "2 Si at 2.78 and 2.80 Å, 2 Te at 2.98 and 3.11 Å and 7 Sc at 3.08 to 3.43 Å", "Sc2": "2 Si at 2.78 and 2.81 Å, 3 Te (1 at 2.98, 1 at 3.24 and 1 at 3.25 Å) and 8 Sc at 3.08 to 3.70 Å", "Si": "8 Sc (4 at 2.78, 2 at 2.80 and 2 at 2.81 Å) and 2 Si at 2.83 Å", "Te": "10 Sc at 2.98 to 3.25 Å"}, "lowest_mixture_of_other_formulas": [{"formula": "Sc6SiTe2", "space_group": "Pnma", "share_of_atoms": 0.75, "formation_energy_eV_per_atom": -0.873, "structure_is_by_analogy": true}, {"formula": "Sc5Si3", "space_group": "P6_3/mcm", "share_of_atoms": 0.222, "formation_energy_eV_per_atom": -0.81, "structure_is_from": "the Materials Project"}, {"formula": "Sc", "share_of_atoms": 0.028}], "energy_above_that_mixture_meV_per_atom": 120}, "notes_on_the_results": {"notes": ["Through its 2 Te, Sc1 shares an edge with 1 Sc, and corners with 16 Sc (Sc–Te–Sc 62 to 147°). Through its 3 Te, Sc2 shares a face with 1 Sc, edges with 4 Sc, and corners with 16 Sc (Sc–Te–Sc 62 to 170°). That count leaves out Si.", "DFT often gives a metal weak moments that the real one lacks, so this one's may not be real."]}, "run_times": {"relaxation_and_ground_state": ["The learned potential PET-MAD, first guess at the structure, which DFT may not use (12 atoms): 15 s on 4 vCPUs (AMD EPYC).", "r²SCAN single point, 46 runs (spin-polarised): from 15 s (12 atoms, 36 k-points) to 11 min (12 atoms, 350 k-points) on 4 vCPUs, summing to 2.4 h.", "r²SCAN single point (12 atoms, 200 k-points, light settings): 6 s on 16 vCPUs (AMD EPYC).", "r²SCAN single point (12 atoms, 352 k-points, spin-polarised): 4 s on one H100 GPU.", "r²SCAN relaxation (12 atoms, 175 k-points, spin-polarised, 5 steps): 5 s on one H100 GPU.", "r²SCAN relaxation (24 atoms, 90 k-points, spin-polarised, 5 steps): 44 s on 16 vCPUs (AMD EPYC).", "r²SCAN single point, 9 runs (12 atoms, 200 k-points, spin-polarised, light settings): 2.2 to 9.3 min each on 4 vCPUs, summing to 59 min.", "r²SCAN single point, 2 runs (12 atoms, 200 k-points, spin-polarised, light settings): 68 s to 4.4 min each on 16 vCPUs (AMD EPYC).", "r²SCAN single point, with its SCF unconverged (12 atoms, 200 k-points, spin-polarised, light settings): 14 min on 4 vCPUs (AMD EPYC).", "r²SCAN single point with band energies (24 atoms, 176 k-points, bands at 162 k-points, spin-polarised): 7 s on one H100 GPU.", "r²SCAN single point with density of states (24 atoms, 40 k-points, 320-point k-mesh for the density of states, spin-polarised): 4 s on one H100 GPU.", "r²SCAN+SOC single point with density of states (24 atoms, 40 k-points, 320-point k-mesh for the density of states): 48 s on one H100 GPU.", "Together these used 16 vCPU-hours and 68 s of an H100."]}}